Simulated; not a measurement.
{"formula": "BaDy2CuO5", "space_group": "Pnma", "property": "the electronic and static permittivities, Born charges and optical vibrations at Γ", "method": {"name": "the dielectric response, starting from the crystal as relaxed in r²SCAN+D3", "program": "Our DFT code and perhaps", "run_in": "r²SCAN+D3, with PBEsol+U's ε∞", "as_run": ["Our DFT code calculated the vibrations at Γ and the Born charges in r²SCAN+D3, from the forces and the Berry phases with atoms moved, for the relaxed crystal, in its magnetic order and averaged over that order's domains. Perturbation theory here doesn't take that functional with spin, so the electronic permittivity is PBEsol+U's, on the same structure. HSE06 gave no electronic permittivity. One of its runs stopped before its end. So PBEsol stood in, with a U of 7 eV on Cu. In our tests PBEsol+U's value was 8 to 34% above HSE06's in seven magnets, so it doesn't compare well with another crystal's in HSE06."], "by_quantity": ["birefringence: PBEsol+U, on the structure from r²SCAN+D3, of the electrons alone, at long wavelengths; in size", "electronic permittivity: PBEsol+U, on the structure from r²SCAN+D3", "refractive index: PBEsol+U, on the structure from r²SCAN+D3, of the electrons alone, at long wavelengths"], "in_general": "Perturbation theory gives the electronic permittivity and, except in most magnets, the Born charges. Where it can't take the ground state's functional, another stands in. Harmonic vibrations give the ions' part. Against measurements, r²SCAN's electronic permittivity was typically 5% off (HSE06's 2%), at worst 31% high or 66% low, and the top frequency 3%. Across 120 crystals, r²SCAN's static permittivity was typically 4% off below 20, and 21% above. Our DFT code gives the electrons' response and force constants. A repeat uses VASP. Our own scripts take slopes where runs give only forces or Berry phases, impose symmetry and sum rules, find the modes, and apply Gonze and Lee's formulas.", "caveats": ["Our PAW files hold the 4f electrons of Dy in the core, as those of a trivalent ion, so its 4f moments and levels are left out unless a method treats that shell by name."]}, "values": {"electronic_permittivity": "5.23 (in PBEsol+U, on the structure from r²SCAN+D3)", "static_permittivity": 17.7, "refractive_index": "2.286 (in PBEsol+U, on the structure from r²SCAN+D3)", "birefringence": "0.168 (in PBEsol+U, on the structure from r²SCAN+D3)", "lowest_optical_vibration_at_Γ_in_cm⁻¹": "66 (in r²SCAN+D3)", "highest_vibration_at_Γ_without_the_longitudinal_shift_in_cm⁻¹": "616 (in r²SCAN+D3)", "highest_vibration_at_Γ_with_the_longitudinal_shift_in_cm⁻¹": 619}, "structure": {"cell": {"a": 12.108, "b": 5.637, "c": 7.102}, "sites": [["Ba", "4c", 0.0949, 0.25, 0.0693], ["Dy", "4c", 0.2117, 0.25, 0.6155], ["Dy", "4c", 0.4256, 0.25, 0.8972], ["Cu", "4c", 0.3394, 0.25, 0.2846], ["O", "4c", 0.3997, 0.25, 0.5807], ["O", "8d", 0.0671, 0.5071, 0.6658], ["O", "8d", 0.2274, 0.0047, 0.3554]], "relaxed_in": "r²SCAN+D3", "starting_structure": "a measured one from the Crystallography Open Database"}, "notes_on_the_results": {"notes": ["Our DFT code calculated the vibrations at Γ and the Born charges in r²SCAN+D3, from the forces and the Berry phases with atoms moved, for the relaxed crystal, in its magnetic order and averaged over that order's domains. Perturbation theory here doesn't take that functional with spin, so the electronic permittivity is PBEsol+U's, on the same structure. HSE06 gave no electronic permittivity. One of its runs stopped before its end. So PBEsol stood in, with a U of 7 eV on Cu. In our tests PBEsol+U's value was 8 to 34% above HSE06's in seven magnets, so it doesn't compare well with another crystal's in HSE06.", "Electronic permittivity ε∞, with the ions held: 5.48 along a, 5.48 along b and 4.72 along c, with a mean of 5.23. Well below the gap and above the vibrations, the mean gives a refractive index of 2.286, and the birefringence is 0.168.", "Born charges in e, as means over directions, with their range over an element's sites: Ba +2.80, Dy +3.71 to +4.09, Cu +1.62, O −2.63 to −2.38.", "Static permittivity, with the ions free and the cell held: 16.9 along a, 17.9 along b and 18.1 along c, with a mean of 17.7. Of the 12.4 that the ions add to the mean, 1.83 comes from the vibration at 273 cm⁻¹ (kinetic energy 75% O and 17% Dy), 1.38 from that at 209 cm⁻¹ (39% O, 38% Cu and 22% Dy) and 1.12 from that at 297 cm⁻¹ (82% O). The lowest vibration that adds 0.1 or more is at 97 cm⁻¹ (55% Ba and 41% Dy), and adds 0.18. The polar vibrations' mean frequency, weighted by what each adds and taken over inverse squares, is 175 cm⁻¹.", "Optical vibrations at Γ, without the longitudinal shift, run from 66 to 616 cm⁻¹, and number 105. The lowest one's kinetic energy is 56% Ba and 35% Dy, and the highest one's 100% O. With the field that a long polar wave brings, the highest frequency in any direction is 619 cm⁻¹.", "A comparison in PBEsol, with a U of 7 eV on Cu, without dispersion forces, on the crystal relaxed again, gave no result. One of its runs stopped before its end."]}, "run_times": {"this_calculation": ["Our DFT code, r²SCAN+D3 finite-difference Γ-point phonons with their ground state (72 atoms, 16 k-points, spin-polarised): 5.4 h on 16 vCPUs (AMD EPYC).", "Our DFT code, r²SCAN+D3 single point with Berry-phase polarisation, 55 runs (72 atoms, 48 k-points, spin-polarised): 20 to 67 min each on 16 vCPUs, summing to 26 h.", "Our DFT code, HSE06 single point, unfinished (72 atoms, 8 k-points, spin-polarised): 5.0 h on 16 vCPUs (AMD EPYC).", "Our DFT code, PBEsol+U single point, 4 runs (72 atoms, spin-polarised): from 91 s (16 k-points) to 4.8 min (48 k-points) on 16 vCPUs (AMD EPYC), summing to 11 min.", "Our DFT code, PBEsol+U search for the lowest filling of the orbitals (72 atoms, 4 k-points, spin-polarised, light settings): 44 s on 4 vCPUs (AMD EPYC).", "Our DFT code, PBEsol+U single point with band energies, 4 runs (72 atoms, 48 k-points, spin-polarised): from 2.8 min (bands at 46 k-points) to 6.5 min (bands at 48 k-points) on 32 vCPUs, summing to 18 min.", "Our DFT code, PBEsol+U single point with band energies, 2 runs (72 atoms, 48 k-points, spin-polarised): 3.9 min (bands at 23 k-points) and 5.4 min (bands at 24 k-points) on 16 vCPUs (AMD EPYC).", "Our DFT code, PBEsol+U DFPT permittivity and Born charges with their ground state (72 atoms, 16 k-points, 128-point k-mesh for the field's response in a reduced basis, spin-polarised): 23 min on 32 vCPUs (AMD EPYC).", "Our DFT code, PBEsol+U relaxation (72 atoms, 16 k-points, spin-polarised, 8 steps): 11 min on 16 vCPUs (AMD EPYC).", "Our DFT code, PBEsol+U DFPT Γ-point phonons, permittivity and Born charges with their ground state, unfinished (72 atoms, 16 k-points, spin-polarised): 8.3 h on 32 vCPUs (Intel Xeon).", "Together these used 873 vCPU-hours."]}}